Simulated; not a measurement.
{"formula": "C6H14ClGdN10O7", "space_group": "P-1", "property": "Mössbauer parameters", "of": {"nucleus": "155Gd"}, "method": {"name": "r²SCAN+rVV10", "program": "dft", "known_error": "In our tests its isomer shifts missed 17 measured ones by 0.02 mm/s on average, of a range of 0.7."}, "notes": ["The parameters are for atoms at rest. Velocities are for the γ ray of 86.5 keV. The coupling is eQVzz, for the ground level's tabulated quadrupole moment Q of +1270 mb (Stone, IAEA, INDC(NDS)-0833, 2021).", "The isomer shift is against a source in SmPd₃, from the density at the nucleus by a straight line that is fitted to the measured shifts of 17 sites. Thirteen of those sites are in closely related silicides, and none is in an oxide. In our tests on three metals, Vzz was 0.4 to 1.6 times the measured one.", "Spin–orbit coupling is left out, which can move the gradients at and beside Gd. In our tests it moved some heavy elements' by next to nothing, and Bi's in Bi₂Se₃ by over half.", "The gradients are those of the magnetic state, whose order, uneven filling of the orbitals or slight distortion can give a site a gradient or an asymmetry that the structure's symmetry forbids.", "The remaining notes are on the crystal's structure and ground state.", "The gap in r²SCAN+rVV10 is typically 20 to 30% too narrow, by our tests.", "r²SCAN+rVV10 can choose the wrong magnetic order, or give one to a crystal that really has none."], "caution": "The crystal's structure or ground state is in some doubt; see the notes after the results.", "structure": {"cell": {"a": 9.019, "b": 10.056, "c": 9.894, "alpha": 61.14, "beta": 76.87, "gamma": 86.73}, "sites": [["Gd", "2i", 0.151, 0.1152, 0.0328], ["C", "2i", 0.0899, 0.2285, 0.7217], ["C", "2i", 0.1067, 0.2723, 0.5486], ["C", "2i", 0.2248, 0.8321, 0.9331], ["C", "2i", 0.2456, 0.5156, 0.9034], ["C", "2i", 0.358, 0.7413, 0.9049], ["C", "2i", 0.3653, 0.4097, 0.4237], ["O", "2i", 0.0094, 0.1093, 0.826], ["O", "2i", 0.0601, 0.099, 0.2906], ["O", "2i", 0.093, 0.7844, 0.9492], ["O", "2i", 0.1618, 0.3059, 0.7566], ["O", "2i", 0.2621, 0.9501, 0.9337], ["O", "2i", 0.3166, 0.9449, 0.2073], ["O", "2i", 0.4156, 0.1924, 0.8993], ["N", "2i", 0.1649, 0.5457, 0.3851], ["N", "2i", 0.2134, 0.585, 0.7588], ["N", "2i", 0.2118, 0.4027, 0.447], ["N", "2i", 0.2262, 0.3677, 0.0079], ["N", "2i", 0.2848, 0.349, 0.1303], ["N", "2i", 0.2862, 0.6337, 0.3266], ["N", "2i", 0.3143, 0.5838, 0.9633], ["N", "2i", 0.336, 0.4761, 0.1063], ["N", "2i", 0.4134, 0.5559, 0.348], ["N", "2i", 0.4504, 0.2889, 0.4726], ["H", "2i", -0.0035, 0.2978, 0.5174], ["H", "2i", 0.0475, 0.9215, 0.6543], ["H", "2i", 0.1222, 0.0632, 0.3693], ["H", "2i", 0.1492, 0.1762, 0.5316], ["H", "2i", 0.1584, 0.5162, 0.7351], ["H", "2i", 0.1843, 0.6944, 0.7164], ["H", "2i", 0.2947, 0.835, 0.247], ["H", "2i", 0.3206, 0.9523, 0.3015], ["H", "2i", 0.4076, 0.7952, 0.7774], ["H", "2i", 0.4086, 0.1876, 0.4934], ["H", "2i", 0.445, 0.7448, 0.9636], ["H", "2i", 0.4501, 0.291, 0.8037], ["H", "2i", 0.4709, 0.1162, 0.8781], ["H", "2i", 0.4357, 0.6888, 0.5715], ["Cl", "2i", 0.2791, 0.9603, 0.522]], "relaxed_in": "r²SCAN+rVV10", "starting_structure": "a measured one from the Crystallography Open Database"}, "values": {"sites": {"Gd": {"isomer_shift_mm_per_s": 0.6, "quadrupole_coupling_mm_per_s": 5.5, "Vzz_1e21_V_per_m2": 12.5, "asymmetry": 0.64, "Vzz_axis": "at 70° to its shortest bond (to O)"}}}, "ground_state": {"method": "r²SCAN+rVV10", "program": "dft", "energy_above_hull_meV_per_atom": 186, "magnetic_order": "ferromagnetic", "kind_of_order_is_decided_in_this_method": false}, "notes_on_the_results": {"notes": ["No hyperfine field is given, since in our tests at Eu and Gd its contact part was 3 to 8 times the whole measured field.", "The remaining notes are on the crystal's structure and ground state.", "Its volume ends 6% smaller than in the measured structure from which it began. The calculation leaves out thermal and zero-point expansion.", "The magnetic order is undecided, since the lowest states are too close to rank with confidence.", "The gap depends on the order: in r²SCAN+rVV10 and on the same k-points, another state, with opposed spins and no net moment, has a gap that is 0.05 eV wider."]}, "run_times": {"this_property": ["r²SCAN+rVV10 single point with electric field gradients (78 atoms, 60 k-points, spin-polarised): 2.9 min on 16 vCPUs (AMD EPYC)."]}}